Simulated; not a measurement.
{"formula": "NbO2", "space_group": "P2_1/c", "property": "large polarons", "method": {"name": "r²SCAN, by Fröhlich's model and Feynman's solution of it, from the band masses, the Born charges and the vibrations at Γ", "program": "dft", "known_error": "In our tests on six simple semiconductors and halides, the electrons' coupling lay within 20% of the value that follows from measurements in five (listed by Devreese, arXiv:cond-mat/0004497) and was half of it in CuCl (whose measured phonon we took from memory), and holes, edges of d or f bands and compounds of Pb, Bi or Po weren't tested."}, "notes": ["Masses are in electron masses, at the polar phonons' energy from each band edge, and α is the Fröhlich coupling. The model leaves out short-range forces, which can trap a carrier whatever its α.", "Here k is in the reciprocal vectors of the cell that is given."], "caution": "Some of these results are doubtful; see the notes after them.", "values": {"electron_frohlich_coupling": 1.04, "electron_polaron_binding_meV": 59, "electron_polaron_mass_m_e": 2.1, "hole_frohlich_coupling": 1.42, "hole_polaron_binding_meV": 81, "hole_polaron_mass_m_e": 4.8, "mean_longitudinal_polar_phonon_meV": 56}, "structure": {"cell": {"a": 5.663, "b": 5.284, "c": 9.724, "beta": 93.97}, "sites": [["Nb", "4e", 0.1252, 0.0908, 0.3745], ["Nb", "4e", 0.3751, 0.6614, 0.3697], ["O", "4e", 0.1078, 0.0347, 0.7721], ["O", "4e", 0.1537, 0.694, 0.0101], ["O", "4e", 0.3604, 0.1974, 0.9884], ["O", "4e", 0.4168, 0.5184, 0.7669]], "relaxed_in": "r²SCAN", "starting_structure": "a guess, made by putting other elements into another crystal's structure, and relaxing or resizing it with learned potentials"}, "ground_state": {"method": "r²SCAN", "program": "dft", "energy_above_hull_meV_per_atom": 38, "magnetic_order": "none"}, "notes_on_the_results": {"notes": ["ε∞ is 13.69 and ε₀ is 35.9, and 1/ε∞ − 1/ε₀, as a mean over directions, is 0.0456. The longitudinal polar modes that screen most lie between 25 and 85 meV. One mean stands for them only roughly.", "Electrons, at a point near k = (0.13, 0.19, −0.28): the conductivity mass is 1.7, and α uses ⟨√m⟩² = 1.9. Summed over the polar modes, α is 1.04, and with a mean phonon of 56 meV the length √(ħ/2mω) is 6.0 Å. The polaron is bound by 58.7 meV, and its mass is 2.1. With the band's anisotropy, the coupling adds to the polaron's mass, to first order, as α = 1.26 would in a round band. By direction and band, the masses run from about 0.79 to 12 or more, so one mass stands for them only roughly.", "Holes, at a point near k = (0.4, 0, −0.18): the conductivity mass is 3.6, and α uses ⟨√m⟩² = 3.3. Summed over the polar modes, α is 1.42, and with a mean phonon of 56 meV the length √(ħ/2mω) is 4.6 Å. The polaron is bound by 81.4 meV, and its mass is 4.8. By direction and band, the masses run from about 1.3 to 7.5 or more, so one mass stands for them only roughly. So heavy a carrier, with so short a length, may really be a small polaron, which this model doesn't describe.", "Each band within 0.12 eV of an edge is calculated out to 0.4 Å⁻¹ from it, and interpolated smoothly between the calculated directions. The conductivity mass is from the carriers' mean squared speed in those bands, by Boltzmann's weights. Their kT is set to two fifths of the phonons' energy, so that a parabolic band's current would be carried at that energy.", "For the coupling and the range of masses, a band is taken as a parabola in each direction, which understates α and the polaron's mass where it flattens further out. Where it doesn't reach the phonons' energy, the parabola is fitted where it comes nearest to that, and is rough. In the coupling, a split-off band counts by its Boltzmann factor at 300 K, or is left out if it's over 0.04 eV away and flat in some direction. A polaron's mass is the conductivity mass times the factor that Feynman's whole solution gives for the ellipsoid that best fits its band.", "With so narrow a calculated gap, ε∞ and a light band's mass can be far off, and the polarons' values with them.", "The remaining notes are on the crystal's structure and ground state.", "The crystal lies 38 meV per atom above another structure of this formula, one from the Materials Project in space group I4_1/a.", "In r²SCAN, a gap as narrow as this crystal's is often half the real one, or less."]}, "run_times": {"this_property": ["r²SCAN DFPT Γ-point phonons, permittivity and Born charges with their ground state (24 atoms, 144 k-points, further k-points of its own for the field's response): 8.4 min on 16 vCPUs (Intel Xeon).", "r²SCAN single point with band energies, 4 runs (24 atoms, 90 k-points): from 6 s (bands at 1 k-point) to 38 s (bands at 393 k-points) on 16 vCPUs (Intel Xeon), summing to 81 s.", "Together these used 2.6 vCPU-hours."]}}